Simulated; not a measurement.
{"material": "monolayer α-In₂Se₃ (tetrahedral In down) on Bi(01-12)", "family": "contacts to monolayer semiconductors", "design": {"channel": "tetra-down-In2Se3", "contact": "Bi", "face": "(01-12)"}, "system": "monolayer α-In₂Se₃ (tetrahedral In down) on Bi(01-12)", "channel": "α-In₂Se₃ (tetrahedral In down)", "contact": "Bi", "contact_structure": "arsenic type", "contact_face": "(01-12)", "method": "One unstrained sheet on a slab of the contact, relaxed in r²SCAN+rVV10 by our DFT code, with 0.1 eV of Gaussian smearing, from a structure that the learned potential PET-MAD had chosen and relaxed. The free sheet's HSE06 band edges, with spin–orbit shifts from r²SCAN in VASP, are placed by the electrostatic potential at the sheet's innermost atoms. The values are the cells' weighted mean.", "check_against_measurements": {"summary": "Against published spectra of 18 monolayers on clean conductors (such as those of Bruix et al.), hole barriers were 0.20 eV off (root mean square, and 0.64 at worst), and the change from one channel to another 0.13 eV off, while three monolayer transistors' electron barriers (Xing et al. and Liu et al.) were 0.16 to 0.63 eV under the calculated ones. The change from one contact to another is much less sure: in those spectra it was 0.23 eV off, no better than predicting no change (0.20), and in devices, mostly of thicker flakes that were calculated as one sheet, it was 0.34 eV off against 0.42, a gain that rests on one laboratory's series, with only 5 of 14 large calculated changes measured at half their size or more. One more measured contact gave no result, as its relaxation didn't settle. A later comparison, with one spectrum each of MoSSe, WSSe, PtTe₂, phosphorene, arsenene and PbI₂ (such as that of Sakano et al.), was worse: their hole barriers were 0.38 eV off (0.73 for phosphorene), and a change of channel 0.41 eV, against 0.73 for predicting none. Beyond those, only the dichalcogenides of Mo and W, PtSe₂, InSe and GaSe were compared. The other properties, the metallic compounds and most of the other contacts weren't.", "properties": {"electron barrier": {"bar": "missed, with an error of 0.23 eV in a change of contact in spectra, against 0.20 for predicting no change, though it met the bar in devices and, over all the spectra, for a change of channel", "least_change_taken_as_resolved": "0.45 eV"}, "hole barrier": {"bar": "missed, with an error of 0.23 eV in a change of contact in spectra, against 0.20 for predicting no change, though it met the bar in devices and, over all the spectra, for a change of channel", "least_change_taken_as_resolved": "0.45 eV"}}, "failed": {"a barrier's change between two contacts, against spectra": "an error in a change of 0.23 eV, against a bar of 0.40 and 0.20 for predicting no change, though it beat that against devices"}}, "limits": "This is an ideal, clean and static contact to an undoped sheet, unlike a metal that is evaporated straight onto one. The free sheet's edges are moved rigidly, which leaves out the contact's screening of the gap and the mixing of their states. Barriers read from transistors can be far lower. Only pure Fe, Co and Ni have spin, and no charge density wave is looked for, though a contact's free top layer can relax into one. The sheet can shift one thin slab's work function by up to about 0.3 eV.", "notes": ["its edges are moved with the potential at its middle, so once carriers enter a band that lies on one side, the barriers can be off by about 0.3 eV"], "definitions": "The electron barrier is the sheet's conduction edge less the Fermi level, and the hole barrier the Fermi level less its valence edge. The spacing is between the two facing planes of atoms. The work of separation parts the two without letting either relax.", "free_sheet": {"structure": "α", "lattice_A": [4.028, 4.028], "ionisation_energy_eV": 5.498, "electron_affinity_eV": 3.96}, "values": {"electron_barrier_eV": 0.26, "hole_barrier_eV": 1.277, "work_function_of_slab_underside_eV": 4.128, "vacuum_level_change_on_adding_sheet_eV": 1.464, "rigid_work_of_separation_J_per_m2": 0.285, "spacing_between_outer_planes_A": 3.486}, "cells": [{"contact_thickness": "6 planes", "contact_strains": [0.0354, -0.0145], "area_A2": 154.55, "weight": 0.5, "values": {"electron_barrier_eV": 0.29, "hole_barrier_eV": 1.247, "work_function_of_slab_underside_eV": 4.273, "vacuum_level_change_on_adding_sheet_eV": 1.344, "rigid_work_of_separation_J_per_m2": 0.261, "spacing_between_outer_planes_A": 3.532}, "largest_force_eV_per_A": 0.027, "structure_from_learned_potential": {"cell_A": [[-2.014, 10.465, 0.0], [-14.097, -3.488, 0.0], [0.0, 0.0, 30.647]], "symbols": ["Se", "In", "Se", "In", "Se", "Se", "In", "Se", "In", "Se", "Se", "In", "Se", "In", "Se", "Se", "In", "Se", "In", "Se", "Se", "In", "Se", "In", "Se", "Se", "In", "Se", "In", "Se", "Se", "In", "Se", "In", "Se", "Se", "In", "Se", "In", "Se", "Se", "In", "Se", "In", "Se", "Se", "In", "Se", "In", "Se", "Se", "In", "Se", "In", "Se", "Bi", "Bi", "Bi", "Bi", "Bi", "Bi", "Bi", "Bi", "Bi", "Bi", "Bi", "Bi", "Bi", "Bi", "Bi", "Bi", "Bi", "Bi", "Bi", "Bi", "Bi", "Bi", "Bi", "Bi", "Bi", "Bi", "Bi", "Bi", "Bi", "Bi", "Bi", "Bi", "Bi", "Bi", "Bi", "Bi", "Bi", "Bi", "Bi", "Bi", "Bi", "Bi"], "positions_A": [[-16.039, 7.019, 16.934], [-16.035, 9.355, 18.166], [-16.027, 9.348, 20.665], [-14.015, 8.181, 22.351], [-16.032, 7.014, 23.645], [-18.049, 10.499, 16.914], [-18.064, 12.831, 18.155], [-18.043, 12.834, 20.655], [-16.03, 11.665, 22.355], [-18.051, 10.505, 23.646], [-12.015, 7.015, 16.878], [-12.023, 9.346, 18.129], [-12.009, 9.346, 20.634], [-9.989, 8.179, 22.328], [-11.997, 7.019, 23.642], [-14.038, 10.504, 16.868], [-14.031, 12.815, 18.141], [-14.022, 12.833, 20.644], [-12.005, 11.667, 22.328], [-14.009, 10.507, 23.647], [-16.048, 13.996, 16.904], [-16.029, 16.316, 18.156], [-16.027, 16.323, 20.658], [-14.016, 15.158, 22.342], [-16.027, 13.993, 23.647], [-7.982, 7.027, 16.875], [-7.979, 9.343, 18.131], [-7.972, 9.354, 20.637], [-5.962, 8.183, 22.329], [-7.975, 7.018, 23.63], [-10.0, 10.507, 16.894], [-9.986, 12.836, 18.132], [-9.986, 12.843, 20.638], [-7.974, 11.672, 22.336], [-9.99, 10.504, 23.628], [-12.016, 13.988, 16.9], [-12.008, 16.331, 18.13], [-12.005, 16.328, 20.636], [-9.988, 15.158, 22.331], [-12.0, 13.992, 23.632], [-3.95, 7.012, 16.884], [-3.979, 9.336, 18.142], [-3.95, 9.348, 20.645], [-1.933, 8.176, 22.348], [-3.954, 7.018, 23.64], [-5.971, 10.511, 16.866], [-5.985, 12.828, 18.139], [-5.963, 12.837, 20.644], [-3.951, 11.667, 22.349], [-5.966, 10.504, 23.64], [-7.979, 13.999, 16.862], [-7.988, 16.316, 18.127], [-7.972, 16.326, 20.633], [-5.965, 15.158, 22.34], [-7.978, 13.995, 23.638], [-5.885, 8.259, 13.433], [-3.018, 4.299, 13.408], [-0.128, 0.312, 13.388], [-9.604, 5.786, 13.42], [-6.729, 1.773, 13.429], [-13.352, 3.287, 13.394], [-10.475, -0.692, 13.419], [-10.386, 2.855, 13.369], [-7.511, -1.156, 13.367], [-6.637, 5.331, 13.375], [-14.139, 0.366, 13.385], [-13.266, 6.848, 13.384], [-3.763, 1.362, 13.375], [-2.913, 7.842, 13.379], [-2.602, 7.442, 10.23], [-13.822, -0.032, 10.23], [-12.959, 6.446, 10.23], [-6.342, 4.951, 10.23], [-3.465, 0.964, 10.23], [-10.082, 2.459, 10.23], [-7.205, -1.527, 10.23], [-6.972, 1.987, 10.222], [-6.109, 8.465, 10.222], [-3.232, 4.478, 10.222], [-10.712, -0.505, 10.222], [-9.849, 5.973, 10.222], [-0.355, 0.492, 10.222], [-13.589, 3.482, 10.222], [-13.547, 3.424, 7.0], [-10.67, -0.563, 7.0], [-9.807, 5.915, 7.0], [-3.19, 4.42, 7.0], [-0.313, 0.434, 7.0], [-6.93, 1.929, 7.0], [-6.067, 8.407, 7.0], [-3.82, 1.456, 7.06], [-2.957, 7.934, 7.06], [-14.177, 0.46, 7.06], [-7.56, -1.035, 7.06], [-6.697, 5.443, 7.06], [-13.314, 6.938, 7.06], [-10.437, 2.951, 7.06]]}, "structure_after_dft": {"cell_A": [[-2.014, 10.465, 0.0], [-14.097, -3.488, 0.0], [0.0, 0.0, 30.647]], "symbols": ["Se", "In", "Se", "In", "Se", "Se", "In", "Se", "In", "Se", "Se", "In", "Se", "In", "Se", "Se", "In", "Se", "In", "Se", "Se", "In", "Se", "In", "Se", "Se", "In", "Se", "In", "Se", "Se", "In", "Se", "In", "Se", "Se", "In", "Se", "In", "Se", "Se", "In", "Se", "In", "Se", "Se", "In", "Se", "In", "Se", "Se", "In", "Se", "In", "Se", "Bi", "Bi", "Bi", "Bi", "Bi", "Bi", "Bi", "Bi", "Bi", "Bi", "Bi", "Bi", "Bi", "Bi", "Bi", "Bi", "Bi", "Bi", "Bi", "Bi", "Bi", "Bi", "Bi", "Bi", "Bi", "Bi", "Bi", "Bi", "Bi", "Bi", "Bi", "Bi", "Bi", "Bi", "Bi", "Bi", "Bi", "Bi", "Bi", "Bi", "Bi", "Bi"], "positions_A": [[-16.039, 7.02, 16.947], [-16.041, 9.352, 18.182], [-16.028, 9.342, 20.687], [-14.017, 8.177, 22.368], [-16.04, 7.013, 23.666], [-18.049, 10.5, 16.922], [-18.071, 12.828, 18.167], [-18.044, 12.828, 20.674], [-16.031, 11.662, 22.368], [-18.057, 10.503, 23.662], [-12.018, 7.011, 16.902], [-12.025, 9.343, 18.146], [-12.016, 9.338, 20.657], [-9.991, 8.18, 22.331], [-11.995, 7.018, 23.664], [-14.042, 10.503, 16.894], [-14.034, 12.82, 18.16], [-14.028, 12.826, 20.669], [-12.007, 11.666, 22.338], [-14.01, 10.506, 23.672], [-16.053, 13.996, 16.926], [-16.034, 16.318, 18.176], [-16.031, 16.318, 20.683], [-14.02, 15.154, 22.356], [-16.034, 13.991, 23.671], [-7.995, 7.019, 16.876], [-7.99, 9.336, 18.134], [-7.981, 9.348, 20.642], [-5.964, 8.183, 22.323], [-7.974, 7.021, 23.642], [-10.012, 10.507, 16.904], [-9.993, 12.831, 18.147], [-9.992, 12.835, 20.654], [-7.977, 11.673, 22.329], [-9.988, 10.505, 23.642], [-12.02, 13.99, 16.922], [-12.012, 16.329, 18.15], [-12.009, 16.319, 20.658], [-9.99, 15.161, 22.332], [-11.999, 13.992, 23.651], [-3.957, 7.007, 16.892], [-3.974, 9.33, 18.149], [-3.95, 9.341, 20.658], [-1.938, 8.175, 22.358], [-3.961, 7.016, 23.652], [-5.974, 10.498, 16.882], [-5.983, 12.822, 18.138], [-5.964, 12.831, 20.649], [-3.952, 11.668, 22.349], [-5.97, 10.504, 23.646], [-7.988, 13.99, 16.875], [-7.996, 16.313, 18.128], [-7.981, 16.322, 20.639], [-5.964, 15.158, 22.335], [-7.978, 13.997, 23.644], [-5.878, 8.229, 13.39], [-3.012, 4.263, 13.368], [-0.13, 0.274, 13.348], [-9.61, 5.74, 13.378], [-6.734, 1.742, 13.384], [-13.344, 3.251, 13.358], [-10.464, -0.736, 13.379], [-10.367, 2.825, 13.296], [-7.488, -1.172, 13.3], [-6.633, 5.32, 13.312], [-14.124, 0.346, 13.32], [-13.261, 6.825, 13.312], [-3.757, 1.348, 13.309], [-2.896, 7.823, 13.31], [-2.602, 7.442, 10.183], [-13.822, -0.032, 10.183], [-12.959, 6.446, 10.183], [-6.342, 4.951, 10.183], [-3.465, 0.964, 10.183], [-10.082, 2.459, 10.183], [-7.205, -1.527, 10.183], [-6.972, 1.987, 10.21], [-6.109, 8.465, 10.21], [-3.232, 4.478, 10.21], [-10.712, -0.505, 10.21], [-9.849, 5.973, 10.21], [-0.355, 0.492, 10.21], [-13.589, 3.482, 10.21], [-13.547, 3.424, 7.056], [-10.67, -0.563, 7.056], [-9.807, 5.915, 7.056], [-3.19, 4.42, 7.056], [-0.313, 0.434, 7.056], [-6.93, 1.929, 7.056], [-6.067, 8.407, 7.056], [-3.82, 1.456, 7.037], [-2.957, 7.934, 7.037], [-14.177, 0.46, 7.037], [-7.56, -1.035, 7.037], [-6.697, 5.443, 7.037], [-13.314, 6.938, 7.037], [-10.437, 2.951, 7.037]]}}, {"contact_thickness": "8 planes", "contact_strains": [0.0354, -0.0145], "area_A2": 154.55, "weight": 0.5, "values": {"electron_barrier_eV": 0.23, "hole_barrier_eV": 1.308, "work_function_of_slab_underside_eV": 3.982, "vacuum_level_change_on_adding_sheet_eV": 1.584, "rigid_work_of_separation_J_per_m2": 0.308, "spacing_between_outer_planes_A": 3.44}, "largest_force_eV_per_A": 0.007, "structure_from_learned_potential": {"cell_A": [[-2.014, 10.465, 0.0], [-14.097, -3.488, 0.0], [0.0, 0.0, 33.854]], "symbols": ["Se", "In", "Se", "In", "Se", "Se", "In", "Se", "In", "Se", "Se", "In", "Se", "In", "Se", "Se", "In", "Se", "In", "Se", "Se", "In", "Se", "In", "Se", "Se", "In", "Se", "In", "Se", "Se", "In", "Se", "In", "Se", "Se", "In", "Se", "In", "Se", "Se", "In", "Se", "In", "Se", "Se", "In", "Se", "In", "Se", "Se", "In", "Se", "In", "Se", "Bi", "Bi", "Bi", "Bi", "Bi", "Bi", "Bi", "Bi", "Bi", "Bi", "Bi", "Bi", "Bi", "Bi", "Bi", "Bi", "Bi", "Bi", "Bi", "Bi", "Bi", "Bi", "Bi", "Bi", "Bi", "Bi", "Bi", "Bi", "Bi", "Bi", "Bi", "Bi", "Bi", "Bi", "Bi", "Bi", "Bi", "Bi", "Bi", "Bi", "Bi", "Bi", "Bi", "Bi", "Bi", "Bi", "Bi", "Bi", "Bi", "Bi", "Bi", "Bi", "Bi", "Bi", "Bi", "Bi"], "positions_A": [[-16.037, 7.011, 20.128], [-16.034, 9.351, 21.349], [-16.033, 9.349, 23.852], [-14.021, 8.182, 25.556], [-16.038, 7.015, 26.849], [-18.054, 10.498, 20.1], [-18.067, 12.828, 21.347], [-18.052, 12.835, 23.85], [-16.035, 11.664, 25.554], [-18.053, 10.504, 26.849], [-12.011, 7.024, 20.095], [-12.023, 9.354, 21.338], [-12.011, 9.349, 23.842], [-9.993, 8.179, 25.543], [-12.004, 7.019, 26.852], [-14.031, 10.512, 20.074], [-14.032, 12.823, 21.348], [-14.023, 12.835, 23.852], [-12.01, 11.666, 25.542], [-14.019, 10.506, 26.854], [-16.048, 13.996, 20.111], [-16.029, 16.318, 21.359], [-16.03, 16.325, 23.861], [-14.024, 15.157, 25.554], [-16.036, 13.99, 26.853], [-7.984, 7.019, 20.068], [-7.988, 9.337, 21.331], [-7.981, 9.347, 23.836], [-5.969, 8.18, 25.541], [-7.979, 7.017, 26.843], [-10.004, 10.51, 20.088], [-9.991, 12.835, 21.334], [-9.991, 12.839, 23.839], [-7.982, 11.669, 25.54], [-9.994, 10.505, 26.84], [-12.017, 14.002, 20.11], [-12.007, 16.335, 21.342], [-12.007, 16.33, 23.846], [-9.993, 15.158, 25.541], [-12.005, 13.992, 26.842], [-3.963, 7.01, 20.087], [-3.973, 9.332, 21.347], [-3.953, 9.347, 23.85], [-1.94, 8.176, 25.554], [-3.958, 7.016, 26.847], [-5.973, 10.5, 20.084], [-5.98, 12.822, 21.344], [-5.965, 12.836, 23.848], [-3.956, 11.666, 25.552], [-5.972, 10.503, 26.846], [-7.976, 13.987, 20.07], [-7.995, 16.309, 21.33], [-7.98, 16.323, 23.836], [-5.969, 15.156, 25.547], [-7.982, 13.993, 26.844], [-5.853, 8.193, 16.606], [-2.99, 4.219, 16.596], [-0.12, 0.242, 16.584], [-9.599, 5.699, 16.599], [-6.718, 1.711, 16.604], [-13.33, 3.219, 16.594], [-10.455, -0.778, 16.602], [-10.317, 2.729, 16.607], [-7.447, -1.255, 16.61], [-6.59, 5.232, 16.613], [-14.078, 0.257, 16.616], [-13.22, 6.725, 16.614], [-3.704, 1.247, 16.611], [-2.842, 7.731, 16.612], [-2.602, 7.442, 13.588], [-13.822, -0.032, 13.588], [-12.959, 6.446, 13.588], [-6.342, 4.951, 13.588], [-3.465, 0.964, 13.588], [-10.082, 2.459, 13.588], [-7.205, -1.527, 13.588], [-6.972, 1.987, 13.573], [-6.109, 8.465, 13.573], [-3.232, 4.478, 13.573], [-10.712, -0.505, 13.573], [-9.849, 5.973, 13.573], [-0.355, 0.492, 13.573], [-13.589, 3.482, 13.573], [-13.547, 3.424, 10.035], [-10.67, -0.563, 10.035], [-9.807, 5.915, 10.035], [-3.19, 4.42, 10.035], [-0.313, 0.434, 10.035], [-6.93, 1.929, 10.035], [-6.067, 8.407, 10.035], [-3.82, 1.456, 10.037], [-2.957, 7.934, 10.037], [-14.177, 0.46, 10.037], [-7.56, -1.035, 10.037], [-6.697, 5.443, 10.037], [-13.314, 6.938, 10.037], [-10.437, 2.951, 10.037], [-10.395, 2.893, 7.022], [-7.518, -1.093, 7.022], [-6.655, 5.385, 7.022], [-14.136, 0.402, 7.022], [-13.272, 6.88, 7.022], [-3.778, 1.398, 7.022], [-2.915, 7.876, 7.022], [-0.668, 0.926, 7.0], [-13.902, 3.916, 7.0], [-11.025, -0.071, 7.0], [-6.422, 8.899, 7.0], [-3.545, 4.912, 7.0], [-10.162, 6.407, 7.0], [-7.285, 2.421, 7.0]]}, "structure_after_dft": {"cell_A": [[-2.014, 10.465, 0.0], [-14.097, -3.488, 0.0], [0.0, 0.0, 33.854]], "symbols": ["Se", "In", "Se", "In", "Se", "Se", "In", "Se", "In", "Se", "Se", "In", "Se", "In", "Se", "Se", "In", "Se", "In", "Se", "Se", "In", "Se", "In", "Se", "Se", "In", "Se", "In", "Se", "Se", "In", "Se", "In", "Se", "Se", "In", "Se", "In", "Se", "Se", "In", "Se", "In", "Se", "Se", "In", "Se", "In", "Se", "Se", "In", "Se", "In", "Se", "Bi", "Bi", "Bi", "Bi", "Bi", "Bi", "Bi", "Bi", "Bi", "Bi", "Bi", "Bi", "Bi", "Bi", "Bi", "Bi", "Bi", "Bi", "Bi", "Bi", "Bi", "Bi", "Bi", "Bi", "Bi", "Bi", "Bi", "Bi", "Bi", "Bi", "Bi", "Bi", "Bi", "Bi", "Bi", "Bi", "Bi", "Bi", "Bi", "Bi", "Bi", "Bi", "Bi", "Bi", "Bi", "Bi", "Bi", "Bi", "Bi", "Bi", "Bi", "Bi", "Bi", "Bi", "Bi", "Bi"], "positions_A": [[-16.029, 7.016, 20.098], [-16.033, 9.355, 21.328], [-16.031, 9.343, 23.838], [-14.022, 8.181, 25.525], [-16.044, 7.017, 26.823], [-18.046, 10.497, 20.06], [-18.068, 12.826, 21.314], [-18.051, 12.829, 23.824], [-16.036, 11.664, 25.516], [-18.06, 10.508, 26.817], [-12.007, 7.028, 20.06], [-12.014, 9.361, 21.303], [-12.017, 9.344, 23.815], [-9.993, 8.182, 25.492], [-12.0, 7.024, 26.825], [-14.032, 10.516, 20.045], [-14.024, 12.831, 21.315], [-14.028, 12.833, 23.825], [-12.011, 11.668, 25.494], [-14.017, 10.51, 26.827], [-16.047, 14.001, 20.081], [-16.021, 16.324, 21.336], [-16.03, 16.321, 23.844], [-14.025, 15.16, 25.519], [-16.04, 13.991, 26.826], [-7.984, 7.017, 20.012], [-7.989, 9.33, 21.286], [-7.988, 9.347, 23.797], [-5.97, 8.185, 25.48], [-7.976, 7.025, 26.804], [-10.003, 10.515, 20.04], [-9.987, 12.834, 21.301], [-9.995, 12.839, 23.81], [-7.984, 11.676, 25.484], [-9.992, 10.509, 26.801], [-12.012, 14.009, 20.074], [-11.999, 16.344, 21.311], [-12.01, 16.325, 23.821], [-9.994, 15.165, 25.494], [-12.004, 13.994, 26.81], [-3.96, 7.006, 20.041], [-3.964, 9.327, 21.306], [-3.952, 9.342, 23.815], [-1.942, 8.178, 25.513], [-3.965, 7.019, 26.807], [-5.969, 10.493, 20.044], [-5.973, 12.82, 21.296], [-5.966, 12.832, 23.806], [-3.956, 11.672, 25.504], [-5.975, 10.507, 26.8], [-7.977, 13.985, 20.028], [-7.994, 16.309, 21.286], [-7.988, 16.322, 23.797], [-5.968, 15.161, 25.49], [-7.98, 13.999, 26.802], [-5.858, 8.187, 16.629], [-2.996, 4.221, 16.609], [-0.119, 0.231, 16.589], [-9.601, 5.681, 16.62], [-6.723, 1.695, 16.623], [-13.321, 3.201, 16.598], [-10.445, -0.795, 16.619], [-10.326, 2.725, 16.601], [-7.448, -1.262, 16.61], [-6.6, 5.237, 16.616], [-14.094, 0.26, 16.621], [-13.234, 6.728, 16.612], [-3.72, 1.266, 16.608], [-2.856, 7.74, 16.612], [-2.602, 7.442, 13.582], [-13.822, -0.032, 13.582], [-12.959, 6.446, 13.582], [-6.342, 4.951, 13.582], [-3.465, 0.964, 13.582], [-10.082, 2.459, 13.582], [-7.205, -1.527, 13.582], [-6.972, 1.987, 13.566], [-6.109, 8.465, 13.566], [-3.232, 4.478, 13.566], [-10.712, -0.505, 13.566], [-9.849, 5.973, 13.566], [-0.355, 0.492, 13.566], [-13.589, 3.482, 13.566], [-13.547, 3.424, 10.112], [-10.67, -0.563, 10.112], [-9.807, 5.915, 10.112], [-3.19, 4.42, 10.112], [-0.313, 0.434, 10.112], [-6.93, 1.929, 10.112], [-6.067, 8.407, 10.112], [-3.82, 1.456, 10.128], [-2.957, 7.934, 10.128], [-14.177, 0.46, 10.128], [-7.56, -1.035, 10.128], [-6.697, 5.443, 10.128], [-13.314, 6.938, 10.128], [-10.437, 2.951, 10.128], [-10.395, 2.893, 7.108], [-7.518, -1.093, 7.108], [-6.655, 5.385, 7.108], [-14.136, 0.402, 7.108], [-13.272, 6.88, 7.108], [-3.778, 1.398, 7.108], [-2.915, 7.876, 7.108], [-0.668, 0.926, 7.071], [-13.902, 3.916, 7.071], [-11.025, -0.071, 7.071], [-6.422, 8.899, 7.071], [-3.545, 4.912, 7.071], [-10.162, 6.407, 7.071], [-7.285, 2.421, 7.071]]}}], "notes_on_the_results": {"notes": ["the sheet is polar, so its ionisation energy and affinity are those of the side that faces the contact; on the free sheet's far side the vacuum level differs from that side's by +1.36 eV, in r²SCAN", "in the slab's own method the sheet's conduction edge lies at +0.09 eV from the Fermi level, so with 0.1 eV of smearing electrons enter that band and hold the Fermi level there; the electron barrier uses HSE06's edge with its spin–orbit shift, which lies at +0.17 eV from that one"]}, "run_times": ["starting structure from the learned potential PET-MAD, 2 runs (97 to 111 atoms): 29 to 37 s each on 16 vCPUs (AMD EPYC).", "r²SCAN+rVV10 relaxation in our DFT code, 2 runs (97 to 111 atoms): 508 to 523 s each on 60 vCPUs (AMD EPYC).", "r²SCAN+rVV10 single point in our DFT code, 2 runs (97 to 111 atoms): 181 to 297 s each on 60 vCPUs (AMD EPYC, Intel Xeon).", "r²SCAN+rVV10 single points on the whole and its two parts in our DFT code, 2 runs (97 to 111 atoms): 179 to 493 s each on 60 vCPUs (AMD EPYC, Intel Xeon)."]}